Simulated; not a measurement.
{"formula": "NaCd2OsO6", "space_group": "P2_1/c", "property": "electric field gradients and quadrupole couplings", "method": {"name": "r²SCAN", "program": "dft", "known_error": "These runs use the DFT code's usual PAW data, as the ground state did."}, "notes": ["The gradients are for atoms at rest. Vzz is the tensor's principal value of largest size. A coupling is the size of eQVzz/h, for the isotope's tabulated quadrupole moment Q (Stone, IAEA, INDC(NDS)-0833, 2021). A site's number counts its element's sites in the structure's order.", "Spin–orbit coupling is left out, which can move the gradients at and beside Os. In our tests it moved some heavy elements' by next to nothing, and Bi's in Bi₂Se₃ by over half.", "We haven't compared a gradient at Os with measurement, so the known error doesn't cover it.", "The gradients are those of the magnetic state, whose order, uneven filling of the orbitals or slight distortion can give a site a gradient or an asymmetry that the structure's symmetry forbids. Where it makes a site's atoms differ, the largest is given. An NQR line leaves out the hyperfine field of that order, which would split it.", "The gradient at Os depends on how its open d shell is filled, which spin–orbit coupling, left out here, can change. In our tests on four salts of Fe with nearly degenerate d orbitals, the splittings were mostly 1.6 to 3 times too large.", "The remaining notes are on the crystal's structure and ground state.", "The magnetic orders were compared without spin–orbit coupling, which is strong on Os, and can change which is lowest.", "r²SCAN can choose the wrong magnetic order, or give one to a crystal that really has none."], "caution": "Some of these results are doubtful; see the notes after them.", "values": {"sites": {"Na": {"Vzz_1e21_V_per_m2": -1.19, "asymmetry": 0.91, "isotope": "23Na", "quadrupole_coupling_size_MHz": 2.98, "highest_NQR_line_MHz": 1.68}, "Cd": {"Vzz_1e21_V_per_m2": -9.07, "asymmetry": 0.29}, "Os": {"Vzz_1e21_V_per_m2": -13.6, "asymmetry": 0.91, "Vzz_axis": "at 71° to its shortest bond (to O)", "isotope": "189Os", "quadrupole_coupling_size_MHz": 283, "highest_NQR_line_MHz": 160}, "O1": {"Vzz_1e21_V_per_m2": -3.86, "asymmetry": 1.0, "isotope": "17O", "quadrupole_coupling_size_MHz": 2.39, "highest_NQR_line_MHz": 0.631}, "O2": {"Vzz_1e21_V_per_m2": 3.4, "asymmetry": 0.09, "isotope": "17O", "quadrupole_coupling_size_MHz": 2.11, "highest_NQR_line_MHz": 0.631}, "O3": {"Vzz_1e21_V_per_m2": 2.79, "asymmetry": 0.43, "isotope": "17O", "quadrupole_coupling_size_MHz": 1.72, "highest_NQR_line_MHz": 0.5}}}, "structure": {"cell": {"a": 5.546, "b": 5.585, "c": 9.768, "beta": 124.67}, "sites": [["Na", "2a", 0, 0, 0], ["Cd", "4e", 0.23, 0.0422, 0.7346], ["Os", "2d", 0.5, 0, 0.5], ["O", "4e", 0.1723, 0.0803, 0.2792], ["O", "4e", 0.2451, 0.6553, 0.0413], ["O", "4e", 0.443, 0.2188, 0.0763]], "relaxed_in": "r²SCAN", "starting_structure": "a calculated one from the Alexandria database"}, "ground_state": {"method": "r²SCAN", "program": "dft", "energy_above_hull_meV_per_atom": 39, "magnetic_order": "antiferromagnetic"}, "notes_on_the_results": {"notes": ["By Löwdin's projections in the DFT code, Os's d orbitals hold 5.47 electrons, and dxy + dx²−y² − (dxz + dyz)/2 − dz² is −0.14, with z along the axis of Vzz. These counts move charge from anions to cations, so they compare only between sites with like neighbours, and to about 0.03 electron. A positive imbalance makes Vzz more positive, but uneven p orbitals, which aren't counted, often outweigh it.", "Where the asymmetry is near 1, Vzz's sign and axis say little.", "The remaining notes are on the crystal's structure and ground state.", "The ground state's band edges weren't searched for again with spin–orbit coupling, so its gap with that may be too wide.", "Without a U, the gap in r²SCAN of a compound with moments on an open d shell can be several times too narrow."]}, "run_times": {"this_property": ["r²SCAN single point with electric field gradients (40 atoms, 180 k-points, spin-polarised): 46 s on 16 vCPUs (Intel Xeon).", "r²SCAN single point (40 atoms, 180 k-points, spin-polarised): 2.4 min on 16 vCPUs (Intel Xeon).", "Together these used 50 vCPU-minutes."]}}